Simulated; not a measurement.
{"material": "amorphous Ga₃₉Sn₃₄Zn₂₇ oxide", "family": "amorphous oxide semiconductors", "design": {"base": "Sn", "second": "Ga", "second_percent": 39, "third": "Zn", "third_percent": 27, "fourth": null, "fourth_percent": 0}, "nominal_atomic_percent": {"Ga": 15.38, "O": 60.55, "Sn": 13.41, "Zn": 10.65}, "method": "One cell of this glass, which learned potentials quenched from the melt and DFT then relaxed. One cell's values scatter about the glass's. Springs kept the hot anions from pairing. So fast a quench leaves more disorder than a real glass has, and the composition may really crystallise or unmix. VASP then calculated the cells in r²SCAN+rVV10 at one k-point, without spin. A cell counts as relaxed if no force is over 0.15 eV/Å. A learned potential proposes how the ions follow a strain or a field, and directions in which it slides are pinned. That can leave one cell's modulus a fifth too high. The moduli are Voigt's averages, an upper bound. Neighbours are counted within 1.32 times the cation's usual distance to its three nearest anions, and their means are over the cations. The mean bond length averages each kind of bond's median. The formation energy is from the elements' crystals and molecules, whose runs had their own cutoff and k-meshes, with no correction. The electrons' responses are plain r²SCAN's. ε∞ is from our DFT code, by perturbation theory on a 3×3×3 mesh, with the cells as VASP had relaxed them. The ions' part of κ is VASP's, with Born charges from a finite field at one k-point. The spectrum is VASP's, of independent electrons on a 3×3×3 mesh, with the empty bands raised by HSE06's shift. Tauc's line is fitted where α is 30,000 to 200,000 per cm, and no gap is given where it ends well below the cells' lowest transitions. The index is at 633 nm, from our DFT code's ε∞, with that spectrum's dispersion.", "check_against_measurements": {"summary": "Against measurements on dense films and bulk glasses of oxides and oxynitrides, this method's mean error, and its root-mean-square error in a change, were: density 1% low and 5% (45 cases); Young's modulus 18% low and 21% (29 cases); index 1% high and 3% (34 cases); dielectric constant κ 3% low and 37% (76 cases); Tauc gap 13% low and 23% (31 cases, and 1 with no value). Over amorphous materials of all sorts, they were 1% high and 2% for 50 bond lengths, and 1% high and 13% for 53 coordination numbers. No formation energy or thermal conductivity was compared. Those cases had ε∞ from VASP's finite field at one k-point, so the index and κ with our DFT code's ε∞ haven't been compared with measurements.", "properties": {"density": {"bar": "met", "least_change_taken_as_resolved": "12%"}, "Young's modulus": {"bar": "missed, with an error in a change of 21% (23% among films), against a bar of 11% and 64% for predicting no change", "least_change_taken_as_resolved": "26%"}, "refractive index": {"bar": "missed, with an error in a change of 4.1% among films, against a bar of 3.5% and 19% for predicting no change", "least_change_taken_as_resolved": "7%"}, "dielectric constant κ": {"bar": "missed, with an error in a change of 37% (45% among films), against a bar of 15% and 90% for predicting no change", "least_change_taken_as_resolved": "57%"}, "mean bond length": {"bar": "missed, with an error in a change of 2.7% among films, against a bar of 2% and 22% for predicting no change", "least_change_taken_as_resolved": "4%"}, "mean coordination number": {"bar": "missed, with an error in a change of 13% (15% among films), against a bar of 10% and 69% for predicting no change", "least_change_taken_as_resolved": "17%"}}}, "atoms_in_the_cell": {"Ga": 16, "O": 61, "Sn": 13, "Zn": 11}, "density_g_per_cm3": 5.858, "youngs_modulus_gpa": 116.225, "mean_coordination": 5.0, "mean_bond_length_angstrom": 1.986, "formation_energy_ev_per_atom": -1.808, "static_dielectric_constant": 15.441, "refractive_index": 2.043, "bulk_modulus_gpa": 114.789, "shear_modulus_gpa": 43.653, "electronic_dielectric_constant": 4.001, "hse06_gap_between_levels_at_gamma_ev": 2.752, "failures": [], "structure_from_the_learned_potential": {"cubic_cell_side_angstrom": 10.744, "positions_angstrom": {"Ga": [[7.383, 7.6, 10.432], [0.603, 3.781, 2.302], [9.812, 0.744, 6.564], [6.464, 1.732, 0.945], [4.461, 4.552, 3.689], [9.617, 6.6, 5.318], [8.071, 3.744, 10.652], [5.612, 6.02, 8.58], [9.289, 9.316, 1.558], [1.557, 9.72, 5.404], [5.903, 9.046, 1.83], [2.553, 9.709, 2.429], [5.77, 10.013, 9.311], [4.974, 9.764, 4.545], [1.76, 4.772, 5.088], [5.907, 5.141, 1.084]], "O": [[8.359, 0.615, 5.495], [4.041, 7.164, 8.383], [7.662, 8.441, 1.327], [1.273, 0.938, 9.334], [6.051, 6.272, 10.415], [8.389, 1.99, 0.347], [1.186, 9.606, 3.666], [8.049, 7.697, 5.731], [1.719, 3.613, 9.183], [0.196, 5.226, 1.328], [2.172, 5.815, 6.928], [3.508, 1.872, 7.733], [1.494, 8.791, 8.905], [0.708, 2.292, 1.155], [3.268, 0.064, 5.259], [5.738, 7.092, 2.364], [2.564, 8.451, 6.38], [6.786, 9.187, 3.707], [4.496, 3.046, 4.69], [7.473, 9.237, 9.528], [4.303, 4.855, 1.899], [5.402, 5.581, 6.744], [2.706, 0.961, 2.573], [8.587, 4.23, 9.002], [9.753, 3.157, 3.05], [3.35, 5.787, 4.582], [4.406, 4.546, 9.035], [10.236, 2.357, 7.35], [7.759, 4.785, 1.523], [7.804, 3.499, 5.482], [8.963, 6.654, 10.574], [7.035, 2.37, 2.812], [9.166, 0.008, 2.754], [6.387, 0.151, 1.817], [5.083, 8.891, 0.059], [4.297, 9.364, 2.89], [6.167, 3.428, 0.056], [6.199, 2.59, 7.554], [2.351, 9.963, 0.577], [5.155, 8.025, 5.281], [9.697, 5.503, 6.812], [0.858, 0.276, 6.489], [6.208, 5.122, 4.096], [7.32, 6.93, 8.356], [10.339, 7.879, 1.989], [0.413, 5.819, 4.414], [6.278, 0.991, 9.811], [9.734, 7.996, 8.105], [2.266, 7.711, 2.271], [4.001, 10.063, 8.801], [0.641, 6.218, 8.975], [8.558, 6.116, 3.751], [9.837, 10.363, 0.151], [5.798, 0.624, 4.838], [2.748, 6.706, 10.602], [6.296, 9.961, 7.362], [9.143, 10.539, 8.021], [3.988, 1.983, 0.068], [0.09, 8.118, 5.658], [1.827, 3.002, 5.844], [2.073, 3.689, 3.437]], "Sn": [[1.48, 2.24, 7.778], [2.204, 1.27, 0.379], [6.754, 7.177, 4.192], [2.876, 1.949, 4.315], [7.432, 0.472, 3.638], [7.996, 4.003, 3.558], [0.92, 7.569, 7.425], [2.531, 5.366, 9.045], [3.233, 8.595, 9.924], [3.888, 6.854, 6.282], [9.325, 6.077, 8.73], [7.955, 8.789, 7.499], [4.906, 2.549, 9.113]], "Zn": [[0.127, 10.082, 9.299], [9.774, 1.495, 1.683], [3.839, 6.8, 2.245], [0.776, 7.618, 3.581], [8.374, 0.414, 9.794], [5.923, 3.825, 6.049], [8.935, 3.688, 6.987], [6.687, 1.001, 6.574], [3.663, 0.032, 7.141], [9.275, 6.215, 1.75], [1.083, 6.853, 0.908]]}}, "structure_relaxed_by_dft": {"cubic_cell_side_angstrom": 10.726, "positions_angstrom": {"Ga": [[7.358, 7.599, 10.414], [0.607, 3.784, 2.297], [9.803, 0.755, 6.555], [6.451, 1.742, 0.947], [4.425, 4.544, 3.674], [9.597, 6.591, 5.309], [8.066, 3.747, 10.637], [5.612, 6.003, 8.559], [9.279, 9.307, 1.565], [1.539, 9.693, 5.391], [5.886, 9.031, 1.825], [2.543, 9.685, 2.424], [5.762, 10.007, 9.291], [4.962, 9.74, 4.55], [1.748, 4.755, 5.09], [5.907, 5.158, 1.104]], "O": [[8.346, 0.61, 5.486], [4.037, 7.155, 8.37], [7.652, 8.427, 1.334], [1.288, 0.927, 9.322], [6.039, 6.263, 10.391], [8.38, 1.99, 0.349], [1.155, 9.606, 3.646], [8.035, 7.696, 5.718], [1.713, 3.595, 9.193], [0.2, 5.224, 1.307], [2.161, 5.789, 6.929], [3.519, 1.874, 7.729], [1.499, 8.771, 8.891], [0.71, 2.293, 1.148], [3.262, 0.05, 5.241], [5.726, 7.052, 2.338], [2.564, 8.43, 6.367], [6.773, 9.166, 3.703], [4.495, 3.032, 4.681], [7.474, 9.233, 9.505], [4.276, 4.827, 1.872], [5.4, 5.571, 6.721], [2.707, 0.953, 2.565], [8.559, 4.233, 8.974], [9.743, 3.157, 3.061], [3.331, 5.78, 4.585], [4.395, 4.537, 9.015], [10.225, 2.366, 7.351], [7.761, 4.776, 1.53], [7.786, 3.495, 5.477], [8.942, 6.642, 10.557], [7.016, 2.373, 2.811], [9.15, 0.011, 2.765], [6.372, 0.153, 1.816], [5.09, 8.865, 0.051], [4.291, 9.344, 2.884], [6.16, 3.444, 0.052], [6.214, 2.601, 7.558], [2.357, 9.939, 0.566], [5.145, 7.999, 5.278], [9.694, 5.493, 6.808], [0.87, 0.273, 6.498], [6.186, 5.111, 4.073], [7.316, 6.927, 8.327], [10.327, 7.862, 1.983], [0.4, 5.797, 4.398], [6.271, 0.998, 9.798], [9.727, 7.992, 8.086], [2.256, 7.7, 2.266], [3.986, 10.055, 8.788], [0.64, 6.208, 8.987], [8.538, 6.111, 3.743], [9.831, 10.358, 0.158], [5.783, 0.63, 4.835], [2.763, 6.689, 10.608], [6.276, 9.95, 7.34], [9.134, 10.53, 8.013], [3.993, 1.988, 0.084], [0.098, 8.103, 5.643], [1.831, 2.978, 5.839], [2.089, 3.682, 3.431]], "Sn": [[1.488, 2.226, 7.775], [2.21, 1.269, 0.385], [6.735, 7.159, 4.18], [2.877, 1.934, 4.307], [7.411, 0.474, 3.633], [7.983, 3.997, 3.559], [0.923, 7.55, 7.417], [2.524, 5.348, 9.048], [3.237, 8.58, 9.907], [3.878, 6.835, 6.276], [9.311, 6.076, 8.717], [7.946, 8.788, 7.477], [4.91, 2.553, 9.108]], "Zn": [[0.127, 10.06, 9.285], [9.77, 1.484, 1.675], [3.813, 6.762, 2.151], [0.783, 7.595, 3.576], [8.364, 0.434, 9.777], [5.896, 3.804, 6.034], [8.896, 3.678, 6.999], [6.675, 1.015, 6.567], [3.65, 0.031, 7.123], [9.255, 6.205, 1.751], [1.053, 6.876, 0.875]]}}, "run_times": ["melt and quench on the learned potential PET-MAD-S 1.6, 6 runs (101 to 104 atoms): 1,936 to 3,060 s each on 16 vCPUs (AMD EPYC, Intel Xeon).", "r²SCAN response to a field in our DFT code, 4 runs (101 to 104 atoms): 30 to 32 s each on one H100."]}